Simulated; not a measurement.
{"series": "dissociative adsorption, as the site changes (reaction: SiH₃CH₃(g) → SiH₂CH₃* + H*; crystal: Si; face: (001)-2×1; cover of the other sites: H)", "what_changes": "the site", "about": "These values are gathered from the members' own records, and the series may have further members that aren't given here. A pair of members is compared in the methods that have both. The methods disagree on it if two put it in opposite orders, each by more than any stated margin, and it's otherwise too close to tell if one is within that margin. Signs are counted likewise. A percentage is null where the mean size is within the margin. Agreement between methods doesn't show that they're right.", "quantities": [{"quantity": "the barrier from the lowest earlier minimum on the surface to the saddle, in eV", "methods_and_checks": [{"for": ["at neighbouring atoms of two dimers in one row (bare Si and bare Si)"], "about": "Plane-wave PAW DFT on slabs in the DFT code, with no zero-point terms. A learned potential proposed the structures, r²SCAN+rVV10 converged them, and any other method is a single point on those. This sort of step missed our check against measurements. Against 3 measured activation energies of hydrides' and HCl's sticking on Si(001) and Ge(001), with zero-point terms added and the lowest of our mechanisms for each, r²SCAN+rVV10 was off by 0.33 eV on average (98% of their mean size), and too low in each. On the same structures the error was 0.26 eV (77%) in HSE06-D3(BJ), 0.21 eV (62%) in rev-vdW-DF2, 0.19 eV (57%) in RPBE. An apparent activation energy of sticking is only a rough measure of the saddle's energy from the gas. RPBE has no dispersion term, so can put a state that dispersion binds, as it does a large adsorbed molecule, far too high. The methods' agreement is therefore also counted without it."}, {"for": ["at the two atoms of one dimer (bare Si and bare Si)"], "about": "Plane-wave PAW DFT on slabs in the DFT code, with no zero-point terms. A learned potential proposed the structures, r²SCAN+rVV10 converged them, and any other method is a single point on those. This sort of step missed our check against measurements. Against 3 measured activation energies of hydrides' and HCl's sticking on Si(001) and Ge(001), with zero-point terms added and the lowest of our mechanisms for each, r²SCAN+rVV10 was off by 0.33 eV on average (98% of their mean size), and too low in each. On the same structures the error was 0.26 eV (77%) in HSE06-D3(BJ), 0.21 eV (62%) in rev-vdW-DF2, 0.19 eV (57%) in RPBE. An apparent activation energy of sticking is only a rough measure of the saddle's energy from the gas. RPBE has no dispersion term, so can put a state that dispersion binds, as it does a large adsorbed molecule, far too high. The methods' agreement is therefore also counted without it. A value “on a cluster” is a hybrid's on the slab, corrected to the named method on a cluster that is cut from it, and so isn't independent of that hybrid's."}], "members": [{"member": "at neighbouring atoms of two dimers in one row (bare Si and bare Si)", "r²SCAN+rVV10": 0.1, "HSE06-D3(BJ)": 0.14, "rev-vdW-DF2": 0.09, "RPBE": 0.04}, {"member": "at the two atoms of one dimer (bare Si and bare Si)", "r²SCAN+rVV10": 0.22, "CCSD(T) on a cluster": 0.32, "HSE06-D3(BJ)": 0.22, "rev-vdW-DF2": 0.29, "RPBE": 0.31, "ωB97M-V on a cluster": 0.33}], "agreement": {"margin": 0.03, "all methods but RPBE and CCSD(T) on a cluster and ωB97M-V on a cluster": {"on_each_member's_sign": {"agree": 2, "disagree": 0}, "on_each_pair's_order": {"agree": 1, "disagree": 0}}, "all methods": {"on_each_member's_sign": {"agree": 2, "disagree": 0}, "on_each_pair's_order": {"agree": 1, "disagree": 0}}, "HSE06-D3(BJ) against r²SCAN+rVV10": {"on_each_member's_sign": {"agree": 2, "disagree": 0}, "on_each_pair's_order": {"agree": 1, "disagree": 0}, "mean_difference": 0.02, "mean_absolute_difference_as_percent_of_the_mean_size": 12.5, "mean_absolute_difference_in_changes_between_members_as_percent_of_their_mean_size": 33.3}, "rev-vdW-DF2 against r²SCAN+rVV10": {"on_each_member's_sign": {"agree": 2, "disagree": 0}, "on_each_pair's_order": {"agree": 1, "disagree": 0}, "mean_difference": 0.03, "mean_absolute_difference_as_percent_of_the_mean_size": 25.0, "mean_absolute_difference_in_changes_between_members_as_percent_of_their_mean_size": 66.7}, "RPBE against r²SCAN+rVV10": {"on_each_member's_sign": {"agree": 2, "disagree": 0}, "on_each_pair's_order": {"agree": 1, "disagree": 0}, "mean_difference": 0.015, "mean_absolute_difference_as_percent_of_the_mean_size": 46.9, "mean_absolute_difference_in_changes_between_members_as_percent_of_their_mean_size": 125.0}}}, {"quantity": "the largest rise on the whole way from the reactants to the products, any desorption included, in eV", "methods_and_checks": [{"for": ["at neighbouring atoms of two dimers in one row (bare Si and bare Si)"], "about": "Plane-wave PAW DFT on slabs in the DFT code, with no zero-point terms. A learned potential proposed the structures, r²SCAN+rVV10 converged them, and any other method is a single point on those. This sort of step missed our check against measurements. Against 3 measured activation energies of hydrides' and HCl's sticking on Si(001) and Ge(001), with zero-point terms added and the lowest of our mechanisms for each, r²SCAN+rVV10 was off by 0.33 eV on average (98% of their mean size), and too low in each. On the same structures the error was 0.26 eV (77%) in HSE06-D3(BJ), 0.21 eV (62%) in rev-vdW-DF2, 0.19 eV (57%) in RPBE. An apparent activation energy of sticking is only a rough measure of the saddle's energy from the gas. RPBE has no dispersion term, so can put a state that dispersion binds, as it does a large adsorbed molecule, far too high. The methods' agreement is therefore also counted without it."}, {"for": ["at the two atoms of one dimer (bare Si and bare Si)"], "about": "Plane-wave PAW DFT on slabs in the DFT code, with no zero-point terms. A learned potential proposed the structures, r²SCAN+rVV10 converged them, and any other method is a single point on those. This sort of step missed our check against measurements. Against 3 measured activation energies of hydrides' and HCl's sticking on Si(001) and Ge(001), with zero-point terms added and the lowest of our mechanisms for each, r²SCAN+rVV10 was off by 0.33 eV on average (98% of their mean size), and too low in each. On the same structures the error was 0.26 eV (77%) in HSE06-D3(BJ), 0.21 eV (62%) in rev-vdW-DF2, 0.19 eV (57%) in RPBE. An apparent activation energy of sticking is only a rough measure of the saddle's energy from the gas. RPBE has no dispersion term, so can put a state that dispersion binds, as it does a large adsorbed molecule, far too high. The methods' agreement is therefore also counted without it. A value “on a cluster” is a hybrid's on the slab, corrected to the named method on a cluster that is cut from it, and so isn't independent of that hybrid's."}], "members": [{"member": "at neighbouring atoms of two dimers in one row (bare Si and bare Si)", "r²SCAN+rVV10": 0.1, "HSE06-D3(BJ)": 0.14, "rev-vdW-DF2": 0.09, "RPBE": 0.12}, {"member": "at the two atoms of one dimer (bare Si and bare Si)", "r²SCAN+rVV10": 0.22, "CCSD(T) on a cluster": 0.32, "HSE06-D3(BJ)": 0.22, "rev-vdW-DF2": 0.29, "RPBE": 0.31, "ωB97M-V on a cluster": 0.33}], "agreement": {"margin": 0.03, "all methods but RPBE and CCSD(T) on a cluster and ωB97M-V on a cluster": {"on_each_member's_sign": {"agree": 2, "disagree": 0}, "on_each_pair's_order": {"agree": 1, "disagree": 0}}, "all methods": {"on_each_member's_sign": {"agree": 2, "disagree": 0}, "on_each_pair's_order": {"agree": 1, "disagree": 0}}, "HSE06-D3(BJ) against r²SCAN+rVV10": {"on_each_member's_sign": {"agree": 2, "disagree": 0}, "on_each_pair's_order": {"agree": 1, "disagree": 0}, "mean_difference": 0.02, "mean_absolute_difference_as_percent_of_the_mean_size": 12.5, "mean_absolute_difference_in_changes_between_members_as_percent_of_their_mean_size": 33.3}, "rev-vdW-DF2 against r²SCAN+rVV10": {"on_each_member's_sign": {"agree": 2, "disagree": 0}, "on_each_pair's_order": {"agree": 1, "disagree": 0}, "mean_difference": 0.03, "mean_absolute_difference_as_percent_of_the_mean_size": 25.0, "mean_absolute_difference_in_changes_between_members_as_percent_of_their_mean_size": 66.7}, "RPBE against r²SCAN+rVV10": {"on_each_member's_sign": {"agree": 2, "disagree": 0}, "on_each_pair's_order": {"agree": 1, "disagree": 0}, "mean_difference": 0.055, "mean_absolute_difference_as_percent_of_the_mean_size": 34.4, "mean_absolute_difference_in_changes_between_members_as_percent_of_their_mean_size": 58.3}}}, {"quantity": "the saddle's energy from the gas, in eV", "methods_and_checks": [{"for": ["at neighbouring atoms of two dimers in one row (bare Si and bare Si)"], "about": "Plane-wave PAW DFT on slabs in the DFT code, with no zero-point terms. A learned potential proposed the structures, r²SCAN+rVV10 converged them, and any other method is a single point on those. This sort of step missed our check against measurements. Against 3 measured activation energies of hydrides' and HCl's sticking on Si(001) and Ge(001), with zero-point terms added and the lowest of our mechanisms for each, r²SCAN+rVV10 was off by 0.33 eV on average (98% of their mean size), and too low in each. On the same structures the error was 0.26 eV (77%) in HSE06-D3(BJ), 0.21 eV (62%) in rev-vdW-DF2, 0.19 eV (57%) in RPBE. An apparent activation energy of sticking is only a rough measure of the saddle's energy from the gas. RPBE has no dispersion term, so can put a state that dispersion binds, as it does a large adsorbed molecule, far too high. The methods' agreement is therefore also counted without it."}, {"for": ["at the two atoms of one dimer (bare Si and bare Si)"], "about": "Plane-wave PAW DFT on slabs in the DFT code, with no zero-point terms. A learned potential proposed the structures, r²SCAN+rVV10 converged them, and any other method is a single point on those. This sort of step missed our check against measurements. Against 3 measured activation energies of hydrides' and HCl's sticking on Si(001) and Ge(001), with zero-point terms added and the lowest of our mechanisms for each, r²SCAN+rVV10 was off by 0.33 eV on average (98% of their mean size), and too low in each. On the same structures the error was 0.26 eV (77%) in HSE06-D3(BJ), 0.21 eV (62%) in rev-vdW-DF2, 0.19 eV (57%) in RPBE. An apparent activation energy of sticking is only a rough measure of the saddle's energy from the gas. RPBE has no dispersion term, so can put a state that dispersion binds, as it does a large adsorbed molecule, far too high. The methods' agreement is therefore also counted without it. A value “on a cluster” is a hybrid's on the slab, corrected to the named method on a cluster that is cut from it, and so isn't independent of that hybrid's."}], "members": [{"member": "at neighbouring atoms of two dimers in one row (bare Si and bare Si)", "r²SCAN+rVV10": -0.2, "HSE06-D3(BJ)": -0.3, "rev-vdW-DF2": -0.39, "RPBE": 0.12}, {"member": "at the two atoms of one dimer (bare Si and bare Si)", "r²SCAN+rVV10": -0.25, "CCSD(T) on a cluster": -0.09, "HSE06-D3(BJ)": -0.37, "rev-vdW-DF2": -0.15, "RPBE": 0.32, "ωB97M-V on a cluster": -0.2}], "agreement": {"margin": 0.03, "all methods but RPBE and CCSD(T) on a cluster and ωB97M-V on a cluster": {"on_each_member's_sign": {"agree": 2, "disagree": 0}, "on_each_pair's_order": {"agree": 0, "disagree": 1}}, "all methods": {"on_each_member's_sign": {"agree": 0, "disagree": 2}, "on_each_pair's_order": {"agree": 0, "disagree": 1}}, "HSE06-D3(BJ) against r²SCAN+rVV10": {"on_each_member's_sign": {"agree": 2, "disagree": 0}, "on_each_pair's_order": {"agree": 1, "disagree": 0}, "mean_difference": -0.11, "mean_absolute_difference_as_percent_of_the_mean_size": 48.9, "mean_absolute_difference_in_changes_between_members_as_percent_of_their_mean_size": 40.0}, "rev-vdW-DF2 against r²SCAN+rVV10": {"on_each_member's_sign": {"agree": 2, "disagree": 0}, "on_each_pair's_order": {"agree": 0, "disagree": 1}, "mean_difference": -0.045, "mean_absolute_difference_as_percent_of_the_mean_size": 64.4, "mean_absolute_difference_in_changes_between_members_as_percent_of_their_mean_size": 580.0}, "RPBE against r²SCAN+rVV10": {"on_each_member's_sign": {"agree": 0, "disagree": 2}, "on_each_pair's_order": {"agree": 0, "disagree": 1}, "mean_difference": 0.445, "mean_absolute_difference_as_percent_of_the_mean_size": 197.8, "mean_absolute_difference_in_changes_between_members_as_percent_of_their_mean_size": 500.0}}}, {"quantity": "the adsorption energy, in eV", "methods_and_checks": [{"for": ["at neighbouring atoms of two dimers in one row (bare Si and bare Si)"], "about": "Plane-wave PAW DFT on slabs in the DFT code, with no zero-point terms. A learned potential proposed the structures, r²SCAN+rVV10 converged them, and any other method is a single point on those. This sort of step missed our check against measurements. Against 3 measured activation energies of hydrides' and HCl's sticking on Si(001) and Ge(001), with zero-point terms added and the lowest of our mechanisms for each, r²SCAN+rVV10 was off by 0.33 eV on average (98% of their mean size), and too low in each. On the same structures the error was 0.26 eV (77%) in HSE06-D3(BJ), 0.21 eV (62%) in rev-vdW-DF2, 0.19 eV (57%) in RPBE. An apparent activation energy of sticking is only a rough measure of the saddle's energy from the gas. RPBE has no dispersion term, so can put a state that dispersion binds, as it does a large adsorbed molecule, far too high. The methods' agreement is therefore also counted without it."}, {"for": ["at the two atoms of one dimer (bare Si and bare Si)"], "about": "Plane-wave PAW DFT on slabs in the DFT code, with no zero-point terms. A learned potential proposed the structures, r²SCAN+rVV10 converged them, and any other method is a single point on those. This sort of step missed our check against measurements. Against 3 measured activation energies of hydrides' and HCl's sticking on Si(001) and Ge(001), with zero-point terms added and the lowest of our mechanisms for each, r²SCAN+rVV10 was off by 0.33 eV on average (98% of their mean size), and too low in each. On the same structures the error was 0.26 eV (77%) in HSE06-D3(BJ), 0.21 eV (62%) in rev-vdW-DF2, 0.19 eV (57%) in RPBE. An apparent activation energy of sticking is only a rough measure of the saddle's energy from the gas. RPBE has no dispersion term, so can put a state that dispersion binds, as it does a large adsorbed molecule, far too high. The methods' agreement is therefore also counted without it. A value “on a cluster” is a hybrid's on the slab, corrected to the named method on a cluster that is cut from it, and so isn't independent of that hybrid's."}], "members": [{"member": "at neighbouring atoms of two dimers in one row (bare Si and bare Si)", "r²SCAN+rVV10": -0.3, "HSE06-D3(BJ)": -0.44, "rev-vdW-DF2": -0.48, "RPBE": 0.08}, {"member": "at the two atoms of one dimer (bare Si and bare Si)", "r²SCAN+rVV10": -0.47, "CCSD(T) on a cluster": -0.42, "HSE06-D3(BJ)": -0.59, "rev-vdW-DF2": -0.45, "RPBE": 0.01, "ωB97M-V on a cluster": -0.54}], "agreement": {"margin": 0.03, "all methods but RPBE and CCSD(T) on a cluster and ωB97M-V on a cluster": {"on_each_member's_sign": {"agree": 2, "disagree": 0}, "on_each_pair's_order": {"agree": 0, "disagree": 0, "too_close_to_tell": 1}}, "all methods": {"on_each_member's_sign": {"agree": 0, "disagree": 1, "too_close_to_tell": 1}, "on_each_pair's_order": {"agree": 0, "disagree": 0, "too_close_to_tell": 1}}, "HSE06-D3(BJ) against r²SCAN+rVV10": {"on_each_member's_sign": {"agree": 2, "disagree": 0}, "on_each_pair's_order": {"agree": 1, "disagree": 0}, "mean_difference": -0.13, "mean_absolute_difference_as_percent_of_the_mean_size": 33.8, "mean_absolute_difference_in_changes_between_members_as_percent_of_their_mean_size": 11.8}, "rev-vdW-DF2 against r²SCAN+rVV10": {"on_each_member's_sign": {"agree": 2, "disagree": 0}, "on_each_pair's_order": {"agree": 0, "disagree": 0, "too_close_to_tell": 1}, "mean_difference": -0.08, "mean_absolute_difference_as_percent_of_the_mean_size": 26.0, "mean_absolute_difference_in_changes_between_members_as_percent_of_their_mean_size": 117.6}, "RPBE against r²SCAN+rVV10": {"on_each_member's_sign": {"agree": 0, "disagree": 1, "too_close_to_tell": 1}, "on_each_pair's_order": {"agree": 1, "disagree": 0}, "mean_difference": 0.43, "mean_absolute_difference_as_percent_of_the_mean_size": 111.7, "mean_absolute_difference_in_changes_between_members_as_percent_of_their_mean_size": 58.8}}}, {"quantity": "the reaction energy, in eV", "methods_and_checks": [{"for": ["at neighbouring atoms of two dimers in one row (bare Si and bare Si)"], "about": "Plane-wave PAW DFT on slabs in the DFT code, with no zero-point terms. A learned potential proposed the structures, r²SCAN+rVV10 converged them, and any other method is a single point on those. This sort of step missed our check against measurements. Against 3 measured activation energies of hydrides' and HCl's sticking on Si(001) and Ge(001), with zero-point terms added and the lowest of our mechanisms for each, r²SCAN+rVV10 was off by 0.33 eV on average (98% of their mean size), and too low in each. On the same structures the error was 0.26 eV (77%) in HSE06-D3(BJ), 0.21 eV (62%) in rev-vdW-DF2, 0.19 eV (57%) in RPBE. An apparent activation energy of sticking is only a rough measure of the saddle's energy from the gas. RPBE has no dispersion term, so can put a state that dispersion binds, as it does a large adsorbed molecule, far too high. The methods' agreement is therefore also counted without it."}, {"for": ["at the two atoms of one dimer (bare Si and bare Si)"], "about": "Plane-wave PAW DFT on slabs in the DFT code, with no zero-point terms. A learned potential proposed the structures, r²SCAN+rVV10 converged them, and any other method is a single point on those. This sort of step missed our check against measurements. Against 3 measured activation energies of hydrides' and HCl's sticking on Si(001) and Ge(001), with zero-point terms added and the lowest of our mechanisms for each, r²SCAN+rVV10 was off by 0.33 eV on average (98% of their mean size), and too low in each. On the same structures the error was 0.26 eV (77%) in HSE06-D3(BJ), 0.21 eV (62%) in rev-vdW-DF2, 0.19 eV (57%) in RPBE. An apparent activation energy of sticking is only a rough measure of the saddle's energy from the gas. RPBE has no dispersion term, so can put a state that dispersion binds, as it does a large adsorbed molecule, far too high. The methods' agreement is therefore also counted without it. A value “on a cluster” is a hybrid's on the slab, corrected to the named method on a cluster that is cut from it, and so isn't independent of that hybrid's."}], "members": [{"member": "at neighbouring atoms of two dimers in one row (bare Si and bare Si)", "r²SCAN+rVV10": -2.49, "HSE06-D3(BJ)": -2.64, "rev-vdW-DF2": -2.47, "RPBE": -1.97}, {"member": "at the two atoms of one dimer (bare Si and bare Si)", "r²SCAN+rVV10": -2.42, "CCSD(T) on a cluster": -2.41, "HSE06-D3(BJ)": -2.53, "rev-vdW-DF2": -2.22, "RPBE": -1.71, "ωB97M-V on a cluster": -2.46}], "agreement": {"margin": 0.03, "all methods but RPBE and CCSD(T) on a cluster and ωB97M-V on a cluster": {"on_each_member's_sign": {"agree": 2, "disagree": 0}, "on_each_pair's_order": {"agree": 1, "disagree": 0}}, "all methods": {"on_each_member's_sign": {"agree": 2, "disagree": 0}, "on_each_pair's_order": {"agree": 1, "disagree": 0}}, "HSE06-D3(BJ) against r²SCAN+rVV10": {"on_each_member's_sign": {"agree": 2, "disagree": 0}, "on_each_pair's_order": {"agree": 1, "disagree": 0}, "mean_difference": -0.13, "mean_absolute_difference_as_percent_of_the_mean_size": 5.3, "mean_absolute_difference_in_changes_between_members_as_percent_of_their_mean_size": 57.1}, "rev-vdW-DF2 against r²SCAN+rVV10": {"on_each_member's_sign": {"agree": 2, "disagree": 0}, "on_each_pair's_order": {"agree": 1, "disagree": 0}, "mean_difference": 0.11, "mean_absolute_difference_as_percent_of_the_mean_size": 4.5, "mean_absolute_difference_in_changes_between_members_as_percent_of_their_mean_size": 257.1}, "RPBE against r²SCAN+rVV10": {"on_each_member's_sign": {"agree": 2, "disagree": 0}, "on_each_pair's_order": {"agree": 1, "disagree": 0}, "mean_difference": 0.615, "mean_absolute_difference_as_percent_of_the_mean_size": 25.1, "mean_absolute_difference_in_changes_between_members_as_percent_of_their_mean_size": 271.4}}}]}